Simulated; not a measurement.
{"formula": "Sc2Al", "space_group": "P6_3/mmc", "property": "orbital make-up of the electronic states", "method": {"name": "r²SCAN, with Löwdin's projections of the states", "program": "our DFT code", "known_error": "In our tests on 61 crystals, our DFT code and VASP agreed within 0.05 eV on a centre and 1 point on a share nine times in ten, but another choice of orbitals often changes a share by 10 to 60% of itself, and typically moves a centre by 0.1 eV, or by 0.3 for an early metal's d and 0.7 for a metal's p."}, "notes": ["Our DFT code projects the states on free atoms' orbitals, made orthogonal by Löwdin's method, and our own script averages over energy, so counts and shares are approximate.", "A shell's centre is the mean energy of the middle 80% of its filled states, over all its element's atoms, and its marks are the means around their 10% and 90% points. Its count includes its share of the bonds, so a formally empty shell has one too.", "Energies are from the Fermi level, and states are counted down to −17 eV. A shell may have gaps between its marks, so its centre is a mean and needn't be a level. Weight in a distant band can pull a mark far out, and the centre too.", "Densities of states are of both spins, and are converged to about 5%, except beside narrow peaks and in dips. Those at the Fermi level are averaged over about 0.1 eV, so beside a steep edge they take in its tail.", "The rest of the states lies in shells that aren't named, such as most elements' outer s, or in no orbital, as between the atoms. Most metals' empty p shells aren't projected on, so their neighbours' counts and shares take in part of that weight.", "The d shell of Sc is wide enough to take in part of the neighbours' states, so its weight in the filled states and at the Fermi level can be too high."], "caution": "The crystal's structure or ground state is in some doubt; see the notes after the results.", "structure": {"cell": {"a": 4.89, "c": 6.166}, "sites": [["Sc", "2a", 0, 0, 0], ["Sc", "2c", "1/3", "2/3", 0.25], ["Al", "2d", "1/3", "2/3", 0.75]], "relaxed_in": "r²SCAN", "starting_structure": "a calculated one from the Materials Project"}, "values": {"filled_shells": {"Sc 3d": {"electrons_per_atom": 1.8, "centre_eV": -1.27, "lower_mark_eV": -3.7, "upper_mark_eV": -0.2}, "Al 3p": {"electrons_per_atom": 2.8, "centre_eV": -1.81, "lower_mark_eV": -3.7, "upper_mark_eV": -0.7}}, "states_at_the_fermi_level_per_eV_per_atom": 0.9, "mean_states_per_eV_per_atom_in_ranges_from_the_fermi_level": {"−1.5 to 0 eV": 0.86, "−0.3 to 0 eV": 0.75, "0 to 0.3 eV": 0.96, "0 to 1.5 eV": 0.91}, "shares_at_the_fermi_level_percent": {"Sc 3d": 85, "Al 3p": 7, "the rest": 8}, "states_at_the_fermi_level_per_eV_per_atom_of_its_element": {"Sc 3d": 1.15, "Al 3p": 0.19}}, "ground_state": {"method": "r²SCAN", "program": "our DFT code", "energy_above_hull_meV_per_atom": 0, "magnetic_order": "ferromagnetic"}, "notes_on_the_results": {"notes": ["Within 1.5 eV of the Fermi level the density of states, per eV and atom and averaged over about 0.1 eV, is highest (1.36) at −0.85 eV. It stays above half of that from −1.78 to −0.58 eV. Within 1.5 eV of the Fermi level it is lowest (0.48) at −0.40 eV.", "The remaining notes are on the crystal's structure and ground state.", "DFT often gives a metal weak moments that the real one lacks, so this one's may not be real."]}, "run_times": {"this_property": ["Our DFT code, r²SCAN single point with density of states (6 atoms, 486 k-points, 2,816-point k-mesh for the density of states, spin-polarised): 18 s on 16 vCPUs (Intel Xeon)."]}}